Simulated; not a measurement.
{"formula": "ZrRhB4", "space_group": "Pbam", "property": "electric field gradients and quadrupole couplings", "method": {"name": "r²SCAN", "program": "dft", "known_error": "In our tests on 74 crystals, 83 quadrupole couplings of various elements lay typically 10% from the measured ones, and within 25% four times in five, though small ones can be far off."}, "notes": ["The gradients are for atoms at rest. Vzz is the tensor's principal value of largest size. A coupling is the size of eQVzz/h, for the isotope's tabulated quadrupole moment Q (Stone, IAEA, INDC(NDS)-0833, 2021). A site's number counts its element's sites in the structure's order."], "caution": "Some of these results are doubtful; see the notes after them.", "structure": {"cell": {"a": 5.875, "b": 11.418, "c": 3.413}, "sites": [["Zr", "4g", 0.13, 0.1505, 0], ["Rh", "4g", 0.1423, 0.4061, 0], ["B", "4h", 0.0259, 0.6943, 0.5], ["B", "4h", 0.1163, 0.548, 0.5], ["B", "4h", 0.1298, 0.9682, 0.5], ["B", "4h", 0.2029, 0.8116, 0.5]], "relaxed_in": "r²SCAN", "starting_structure": "a calculated one from the Open Quantum Materials Database"}, "values": {"sites": {"Zr": {"Vzz_1e21_V_per_m2": -1.37, "asymmetry": 0.01, "isotope": "91Zr", "quadrupole_coupling_size_MHz": 5.83, "highest_NQR_line_MHz": 1.75}, "Rh": {"Vzz_1e21_V_per_m2": 2.61, "asymmetry": 0.72}, "B1": {"Vzz_1e21_V_per_m2": -0.79, "asymmetry": 0.65, "Vzz_axis": "at 22° to its shortest bond (to B)", "isotope": "11B", "quadrupole_coupling_size_MHz": 0.771, "highest_NQR_line_MHz": 0.412}, "B2": {"Vzz_1e21_V_per_m2": 1.08, "asymmetry": 0.31, "Vzz_axis": "along c", "isotope": "11B", "quadrupole_coupling_size_MHz": 1.06, "highest_NQR_line_MHz": 0.538}, "B3": {"Vzz_1e21_V_per_m2": 0.83, "asymmetry": 0.9, "Vzz_axis": "along c", "isotope": "11B", "quadrupole_coupling_size_MHz": 0.815, "highest_NQR_line_MHz": 0.459}, "B4": {"Vzz_1e21_V_per_m2": -0.73, "asymmetry": 0.61, "Vzz_axis": "at 12° to its shortest bond (to B)", "isotope": "11B", "quadrupole_coupling_size_MHz": 0.716, "highest_NQR_line_MHz": 0.379}}}, "ground_state": {"method": "r²SCAN", "program": "dft", "energy_above_hull_meV_per_atom": 60, "magnetic_order": "none"}, "notes_on_the_results": {"notes": ["By Löwdin's projections, B1's p orbital along the axis of Vzz holds 0.90 electrons, and the two across it 0.86 each on average; B2's p orbital along the axis of Vzz holds 0.84 electrons, and the two across it 0.88 each on average; B3's p orbital along the axis of Vzz holds 0.86 electrons, and the two across it 0.88 each on average. These counts move charge from anions to cations, so they compare only between sites with like neighbours, and to about 0.03 electron. In our tests an imbalance of under 0.2 electron followed the gradient poorly.", "At Zr and Rh, a coarser mesh of k-points may change the gradient by up to a quarter, or by 0.04 × 10²¹ V/m² where it is small.", "Where the asymmetry is near 1, Vzz's sign and axis say little."]}, "run_times": {"this_property": ["r²SCAN single point with electric field gradients, 2 runs (24 atoms): 8 s (360 k-points) and 12 s (832 k-points) on 16 vCPUs (AMD EPYC).", "r²SCAN single point (24 atoms, 360 k-points): 12 s on 16 vCPUs (AMD EPYC).", "Together these used 8.5 vCPU-minutes."]}}